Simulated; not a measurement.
{"material": "amorphous Sn₄₁Zn₃₉Ga₂₀ oxide", "family": "amorphous oxide semiconductors", "design": {"base": "Sn", "second": "Zn", "second_percent": 39, "third": "Ga", "third_percent": 20, "fourth": null, "fourth_percent": 0}, "nominal_atomic_percent": {"Ga": 7.97, "O": 60.16, "Sn": 16.33, "Zn": 15.54}, "method": "The learned potential PET-MAD-S 1.6 cooled 6 melts of about 100 atoms (starting temperature 3300 to 3800 K) at 72 to 83 K/ps, with its pressure corrected to DFT's, to 45% of their starting temperature, and then to 300 K in a few ps. r²SCAN+rVV10 then relaxed each glass's atoms and volume at 0 K. Springs kept the hot anions from pairing. So fast a quench leaves more disorder than a real glass has, and the composition may really crystallise or unmix. VASP then calculated the cells in r²SCAN+rVV10 at one k-point, without spin. A cell counts as relaxed if no force is over 0.15 eV/Å. A learned potential proposes how the ions follow a strain or a field, and directions in which it slides are pinned. That can leave one cell's modulus a fifth too high. The moduli are Voigt's averages, an upper bound. Neighbours are counted within 1.32 times the cation's usual distance to its three nearest anions, and their means are over the cations. The mean bond length averages each kind of bond's median. The formation energy is from the elements' crystals and molecules, whose runs had their own cutoff and k-meshes, with no correction. The electrons' responses are plain r²SCAN's. ε∞ is from our DFT code, by perturbation theory on a 3×3×3 mesh, with the cells as VASP had relaxed them. The ions' part of κ is VASP's, with Born charges from a finite field at one k-point. The spectrum is VASP's, of independent electrons on a 3×3×3 mesh, with the empty bands raised by HSE06's shift. Tauc's line is fitted where α is 30,000 to 200,000 per cm, and no gap is given where it ends well below the cells' lowest transitions. The index is at 633 nm, from our DFT code's ε∞, with that spectrum's dispersion.", "check_against_measurements": {"summary": "Against measurements on dense films and bulk glasses of oxides and oxynitrides, this method's mean error, and its root-mean-square error in a change, were: density 1% low and 5% (45 cases); Young's modulus 18% low and 21% (29 cases); index 1% high and 3% (34 cases); dielectric constant κ 3% low and 37% (76 cases); Tauc gap 13% low and 23% (31 cases, and 1 with no value). Over amorphous materials of all sorts, they were 1% high and 2% for 50 bond lengths, and 1% high and 13% for 53 coordination numbers. No formation energy or thermal conductivity was compared. Those cases had ε∞ from VASP's finite field at one k-point, so the index and κ with our DFT code's ε∞ haven't been compared with measurements.", "properties": {"density": {"bar": "met", "least_change_taken_as_resolved": "12%"}, "Young's modulus": {"bar": "missed, with an error in a change of 21% (23% among films), against a bar of 11% and 64% for predicting no change", "least_change_taken_as_resolved": "26%"}, "refractive index": {"bar": "missed, with an error in a change of 4.1% among films, against a bar of 3.5% and 19% for predicting no change", "least_change_taken_as_resolved": "7%"}, "dielectric constant κ": {"bar": "missed, with an error in a change of 37% (45% among films), against a bar of 15% and 90% for predicting no change", "least_change_taken_as_resolved": "57%"}, "mean bond length": {"bar": "missed, with an error in a change of 2.7% among films, against a bar of 2% and 22% for predicting no change", "least_change_taken_as_resolved": "4%"}, "mean coordination number": {"bar": "missed, with an error in a change of 13% (15% among films), against a bar of 10% and 69% for predicting no change", "least_change_taken_as_resolved": "17%"}}}, "density_g_per_cm3": {"mean": 6.049, "standard_error": 0.036, "cells": 5}, "youngs_modulus_gpa": {"mean": 115.725, "standard_error": 2.144, "cells": 5}, "refractive_index": {"mean": 2.083, "standard_error": 0.008, "cells": 4}, "static_dielectric_constant": {"mean": 14.001, "standard_error": 0.105, "cells": 4}, "mean_coordination": {"mean": 5.015, "standard_error": 0.048, "cells": 5}, "mean_bond_length_angstrom": {"mean": 2.008, "standard_error": 0.005, "cells": 5}, "formation_energy_ev_per_atom": {"mean": -1.752, "standard_error": 0.005, "cells": 5}, "reuss_lower_bound_on_youngs_modulus_gpa": 111.184, "neighbours": {"Ga": {"O": {"number": 4.625, "median_distance_angstrom": 1.895}}, "O": {"Ga": {"number": 0.613, "median_distance_angstrom": 1.895}, "Sn": {"number": 1.57, "median_distance_angstrom": 2.06}, "Zn": {"number": 1.139, "median_distance_angstrom": 1.997}}, "Sn": {"O": {"number": 5.78, "median_distance_angstrom": 2.06}}, "Zn": {"O": {"number": 4.41, "median_distance_angstrom": 1.997}}}, "notes_on_the_results": {"remarks": ["Cell 6 gave no relaxation. The relaxation stalled.", "HSE06's highest filled and lowest empty levels at Γ, which may be a defect's, lie 2.67, 2.41, 2.28, 2.24 eV apart in the cells. It puts the six levels on each side of the gap 1.20 eV further apart, on average, than r²SCAN does.", "No Tauc gap is given, since the fitted line ends below the cells' lowest transitions.", "The cells' own indices are 2.067, 2.072, 2.096, 2.096, and those cells' mean density is 6.034 g/cm³."]}, "run_times": ["r²SCAN response to a field in our DFT code, 4 runs (98 to 103 atoms): 26 to 29 s each on one H100."]}